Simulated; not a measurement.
{"formula": "KCo2As2", "space_group": "I4/mmm", "property": "relaxed structure and formation energy", "method": {"name": "r²SCAN", "program": "dft", "known_error": "On compounds other than oxides and halides in our tests, it missed measured formation enthalpies by 0.06 eV per atom and volumes by 1.6% on average. Its competing phases and elements may have used one too. Put on one zero, their energies agreed within 0.13 meV per atom in nine of ten, but about one magnetic run in fifty ended in another state."}, "notes": ["A learned potential took the relaxation's first steps, and DFT finished it. No distortion of lower symmetry was looked for, except any that an order of spins or orbitals brings, so the crystal may be unstable against one.", "The hull is built from a list of measured and predicted phases of these elements, in the same method. Most of those were relaxed by a learned potential and then loosely by DFT, which in a few left the potential's cell as it was.", "In our tests the cohesive energies of 22 transition metals missed by 0.4 eV per atom on average, and a compound carries its elements' errors in proportion.", "The states at the Fermi level are averaged over about 0.1 eV.", "The formation energy is relative to bcc K, ferromagnetic fcc Co (lower in r²SCAN than its usual form) and black As (not its usual form).", "Our list of phases has no other structure of this formula, so none was compared.", "r²SCAN puts the magnetic metals Cr, Fe and Co too low in energy beside many of their compounds, so one that has been made can seem unstable, most of all where that element is among its competing phases. In our tests, the formation energies of CoSb, Co₂P, Zr₂Co, HfCo₂, FeGe, FeSi and Cr₃Si lay about 0.1 to 0.2 eV per atom above measured ones, but those of Pt's alloys with Cr or Fe (CrPt₃, FePt, FePt₃ and Fe₃Pt) lay about as far below."], "structure": {"cell": {"a": 3.741, "c": 13.666}, "sites": [["K", "2a", 0, 0, 0], ["Co", "4d", 0, 0.5, 0.25], ["As", "4e", 0, 0, 0.3462]], "relaxed_in": "r²SCAN", "before_relaxation": {"source": "a calculated one from the Materials Project", "space_group": "I4/mmm", "cell": {"a": 3.74, "c": 13.64}, "sites": [["K", "2a", 0, 0, 0], ["Co", "4d", 0, 0.5, 0.25], ["As", "4e", 0, 0, 0.3465]]}}, "values": {"formation_energy_eV_per_atom": -0.374, "energy_above_hull_meV_per_atom": 0, "cohesive_energy_eV_per_atom": 3.58, "band_gap_eV": 0.0, "states_at_fermi_level_per_eV_per_atom": 0.36, "unenhanced_sommerfeld_coefficient_mJ_per_K2_per_mol_of_atoms": 0.84, "density_g_per_cm3": 5.33, "volume_Å3_per_atom": 19.13, "magnetic_order": "none", "dimensions_of_bonding": 3, "is_polar": false, "nearest_neighbours_Å": {"Co–As": 2.29, "K–As": 3.38}, "neighbours": {"K": "8 As at 3.38 Å [KAs₈ cube]", "Co": "4 As at 2.29 Å and 4 Co at 2.65 Å [CoAs₄ tetrahedron]", "As": "4 Co at 2.29 Å and 4 K at 3.38 Å"}, "shortest_distances_of_other_pairs_Å": {"K–K": 3.74, "K–Co": 3.9}, "lowest_mixture_of_other_formulas": [{"formula": "KAs", "space_group": "P2_12_12_1", "share_of_atoms": 0.4, "formation_energy_eV_per_atom": -0.592, "structure_is_from": "the Materials Project"}, {"formula": "CoAs2", "space_group": "P2_1/c", "share_of_atoms": 0.3, "formation_energy_eV_per_atom": -0.277, "structure_is_from": "the Materials Project"}, {"formula": "Co", "share_of_atoms": 0.3}], "energy_above_that_mixture_meV_per_atom": -53}, "measured": ["Measurements find no magnetic order, down to 1.8 K, by magnetic susceptibility and heat capacity, on a single crystal (Pandey et al., arXiv:2201.10325, 2022).", "The measured Debye temperature is 266 K, from the low-temperature heat capacity, on a single crystal (Pandey et al., arXiv:2201.10325, 2022).", "Another published value of the Debye temperature is 220 K, from the low-temperature heat capacity, on a single crystal (Campbell et al., arXiv:2010.03447, 2020).", "The measured Sommerfeld coefficient is 6.9 mJ/K² per mole of formula units, below 5 K, from the heat capacity, on a single crystal (Pandey et al., arXiv:2201.10325, 2022).", "Measured: Sommerfeld coefficient 1.38 mJ/(K² mol of atoms) (below 5 K, from the heat capacity, on a single crystal)."], "notes_on_the_results": {"notes": ["The relaxed crystal is itself among the listed phases, one from the Materials Project, and the Materials Project or the COD lists a sample in its space group.", "No lower state came from starting with parallel or opposed spins."]}, "run_times": {"relaxation_and_ground_state": ["r²SCAN single point, 12 runs: from 5 s (5 atoms, 400 k-points, light settings) to 24 s (10 atoms, 196 k-points, spin-polarised, light settings) on 4 vCPUs (AMD EPYC), summing to 2.5 min.", "r²SCAN single point (10 atoms, 288 k-points, spin-polarised, light settings): 10 s on 16 vCPUs (AMD EPYC).", "r²SCAN relaxation (5 atoms, 400 k-points, 5 steps): 9 s on 4 vCPUs (AMD EPYC).", "r²SCAN single point with band energies (5 atoms, 512 k-points, bands at 223 k-points): 18 s on 4 vCPUs (AMD EPYC).", "Together these used 14 vCPU-minutes."]}}